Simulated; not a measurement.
{"formula": "Sr3MgPtO6", "space_group": "R-3c", "property": "Seebeck coefficient against doping and temperature", "of": {"carriers": "electrons"}, "method": {"name": "Boltzmann equation at a constant relaxation time, on r²SCAN's bands with spin–orbit coupling", "program": "The DFT code and BoltzTraP2 26.3.1"}, "notes": ["BoltzTraP2 interpolated the bands from 50 k-points that symmetry leaves distinct, and misses further points near the edges by about 1 meV.", "Each mass is that of one parabolic band with as many electrons and the same conductivity or Seebeck coefficient.", "The values without an axis are for grains of all orientations side by side.", "While one sign of carrier conducts, the coefficient depends on how the relaxation time changes with energy, and not on its length. The second set of values has scattering in proportion to the density of states, which in doped crystals missed measurements by more, nearly always falling short, and sometimes had the wrong sign.", "Doping only moves the Fermi level in the static crystal's bands, which is crude at 10²¹ per cm³. Phonon drag and polarons are left out, and whether the crystal can be so doped or so heated isn't calculated.", "The remaining notes are on the crystal's structure and ground state.", "In our tests on compounds of Rh, Ir, Pd, Pt or Au with oxygen or a halogen, the gap in r²SCAN was typically 30 to 50% narrower than HSE06's, which may itself be too wide."], "caution": "Some of these results are doubtful; see the notes after them.", "values": {"net_doping_per_cm3": [1e+18, 1e+19, 1e+20, 1e+21], "seebeck_coefficient_microvolt_per_K": {"300 K": [-794, -595, -398, -209], "600 K": [-861, -663, -465, -267], "900 K": [-880, -682, -484, -284]}, "seebeck_coefficient_with_scattering_by_density_of_states_microvolt_per_K": {"300 K": [-727, -529, -334, -160], "600 K": [-843, -645, -448, -256], "900 K": [-879, -681, -483, -285]}, "seebeck_coefficient_by_axis_microvolt_per_K": {"a": {"300 K": [-808, -610, -412, -220], "600 K": [-866, -668, -469, -271], "900 K": [-882, -684, -485, -285]}, "c": {"300 K": [-778, -580, -383, -197], "600 K": [-855, -657, -459, -262], "900 K": [-878, -680, -481, -282]}}, "conductivity_over_relaxation_time_1e18_per_ohm_m_s": {"300 K": [0.0034, 0.034, 0.34, 3.2], "600 K": [0.0027, 0.027, 0.27, 2.6], "900 K": [0.0023, 0.023, 0.23, 2.2]}, "conductivity_over_relaxation_time_by_axis_1e18_per_ohm_m_s": {"a": {"300 K": [0.0027, 0.027, 0.27, 2.6], "600 K": [0.0022, 0.022, 0.22, 2.2], "900 K": [0.0019, 0.019, 0.19, 1.9]}, "c": {"300 K": [0.005, 0.05, 0.49, 4.4], "600 K": [0.0036, 0.036, 0.36, 3.4], "900 K": [0.003, 0.03, 0.3, 2.9]}}, "fermi_level_above_the_conduction_band_bottom_eV": {"300 K": [-0.17, -0.11, -0.05, 0.01], "600 K": [-0.41, -0.29, -0.17, -0.04], "900 K": [-0.65, -0.48, -0.3, -0.11]}, "conductivity_mass_in_electron_masses": {"300 K": [8.2, 8.2, 8.3, 8.8], "600 K": [10, 10, 11, 11], "900 K": [12, 12, 12, 13]}, "seebeck_mass_in_electron_masses": {"300 K": [10, 10, 10, 10], "600 K": [8.6, 8.6, 8.6, 8.4], "900 K": [6.7, 6.7, 6.6, 6.4]}, "highest_power_factor_over_relaxation_time_1e10_W_per_m_K2_s": {"300 K": 14, "600 K": 19, "900 K": 18}, "doping_at_that_power_factor_per_cm3": {"300 K": 1e+21, "600 K": 1e+21, "900 K": 1e+21}, "seebeck_coefficient_at_that_power_factor_microvolt_per_K": {"300 K": -209, "600 K": -267, "900 K": -284}, "gap_of_these_bands_eV": 3.09}, "structure": {"cell": {"a": 9.637, "c": 11.114}, "sites": [["Sr", "18e", 0.3655, 0, 0.25], ["Mg", "6a", 0, 0, 0.25], ["Pt", "6b", 0, 0, 0], ["O", "36f", 0.0211, 0.1724, 0.3841]], "relaxed_in": "r²SCAN", "starting_structure": "a measured one from the Crystallography Open Database"}, "ground_state": {"method": "r²SCAN", "program": "dft", "energy_above_hull_meV_per_atom": 0, "magnetic_order": "none"}, "notes_on_the_results": {"notes": ["The electrons are so heavy that they may hop rather than move in bands, which the calculation assumes.", "The bands have a gap of 3.09 eV, against a gap of 3.16 eV without spin–orbit coupling.", "Within 0.3 eV of their bottom, the conduction bands have minima at Γ (one valley), at the zone-boundary point k = (0.5, 0, 0.5) (3 valleys, 0.05 eV higher) and at Γ (one valley, 0.14 eV higher). Here k is in the reciprocal axes of the conventional cell. Valleys with a barrier of under 15 meV between them count as one.", "The highest power factor is sought among the dopings of 10¹⁷ to 10²¹ per cm³ that give the coefficient the carriers' own sign, and leave the Fermi level within 0.5 eV of the gap. At 300, 600 and 900 K it is still rising at one of those limits."], "on_the_method": {"known_error": "In our only tests with gaps over 1 eV in r²SCAN, on three oxides and TiCoSb, whose gaps reach 2.2 eV, it fell short of all 14 measured coefficients, typically by a third."}}, "run_times": {"this_property": ["r²SCAN+SOC single point with band energies, 2 runs (22 atoms, 32 k-points): 22 s (bands at 23 k-points) and 41 s (bands at 59 k-points) on 16 vCPUs (AMD EPYC).", "BoltzTraP2, band interpolation and Boltzmann transport (22 atoms, 13 bands, 50 irreducible k-points): 3 s on 4 vCPUs (AMD EPYC).", "BoltzTraP2, band interpolation and search for valleys (22 atoms, 13 bands, 50 irreducible k-points): 2 s on 4 vCPUs (AMD EPYC).", "Together these used 17 vCPU-minutes."]}}